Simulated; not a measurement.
{"formula": "ErVO4", "space_group": "I4_1/amd", "property": "the elastic constants, and the bulk, shear and Young's moduli", "method": {"name": "small strains, starting from the crystal as relaxed in r²SCAN", "program": "VASP 6.6.1", "run_in": "r²SCAN", "as_run": ["VASP strained the relaxed crystal, in r²SCAN."], "in_general": "The cell is strained slightly along each independent direction, its atoms are relaxed, and the elastic constants are read from the stresses, in the ground state's own method and magnetic order. The moduli are Hill's means for a dense polycrystal at 0 K. They say how a perfect crystal gives at first, and nothing of when it yields or breaks. Our DFT code, VASP or ABINIT gives the forces and stresses, and our own scripts fit the constants to them. Outside our DFT code they also relax the atoms, and they correct VASP's stress for its cutoff.", "caveats": ["Our PAW files hold the 4f electrons of Er in the core, as those of a trivalent ion, so its 4f moments and levels are left out unless a method treats that shell by name."]}, "notes": ["VASP strained the relaxed crystal, in r²SCAN."], "caution": "Some of these results are doubtful; see the notes after them.", "values": {"bulk_modulus_in_GPa": 149, "shear_modulus_in_GPa": 57, "Young's_modulus_in_GPa": 151}, "structure": {"origin_choice": 2, "cell": {"a": 7.059, "c": 6.238}, "sites": [["Er", "4a", 0, 0.75, 0.125], ["V", "4b", 0, 0.25, 0.375], ["O", "16h", 0, 0.0644, 0.1999]], "relaxed_in": "r²SCAN", "starting_structure": "a measured one from the Crystallography Open Database"}, "notes_on_the_results": {"notes": ["Elastic constants in GPa (atoms relaxed under strains of about 1%, x along a and y in the plane of a and b): C₁₁ = 270, C₁₂ = 56.1, C₁₃ = 94.1, C₃₃ = 328, C₄₄ = 50.4, C₆₆ = 21.2.", "A polycrystal, by Hill's mean: bulk modulus 149 GPa, shear modulus 56.5 GPa, Young's modulus 151 GPa, Poisson's ratio 0.33. The crystal is so anisotropic that the mean is only a rough guide, since Reuss's and Voigt's bounds put the shear modulus between 47.1 and 66.0 GPa."]}, "run_times": {"this_calculation": ["The learned potential PET-OMat, finite-difference Hessian to precondition DFT's relaxation, 4 runs (12 atoms): 8 to 10 s each on 4 vCPUs (AMD EPYC), summing to 36 s.", "VASP, r²SCAN relaxation in a fixed cell for the elastic constants, 4 runs (12 atoms, 5×5×5 k-mesh): from 2.7 min to 10 min (both of those: 4 steps) on 16 vCPUs (AMD EPYC), summing to 26 min.", "Together these used 7.0 vCPU-hours."]}}